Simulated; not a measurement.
{"formula": "SrPdPtSn2", "space_group": "I-4m2", "property": "plasma frequency and Fermi velocity", "method": {"name": "r²SCAN", "program": "The DFT code and BoltzTraP2 26.3.1", "known_error": "In our tests on 28 metals, its plasma frequencies missed the measured ones by 13% in the median and were mostly too high, most of all in the magnets Fe and FeSn, at 1.7 and 2.6 times the measured."}, "notes": ["BoltzTraP2 interpolated the bands from 161 irreducible k-points. The sums over the Fermi surface are at 300 K, without spin–orbit coupling. The plasma frequency is Drude's, unscreened. All electrons are taken to have one mean free path λ, which isn't calculated. Correlations that make electrons heavier are left out."], "values": {"plasma_frequency_eV": 5.24, "rms_fermi_velocity_1e5_m_per_s": 7.12, "resistivity_times_mean_free_path_1e-16_ohm_m2": 13.2, "lowest_plasma_frequency_eV": 5.03, "highest_plasma_frequency_eV": 5.34, "resistivity_times_mean_free_path_along_best_axis_1e-16_ohm_m2": 12.1, "resistivity_times_mean_free_path_along_worst_axis_1e-16_ohm_m2": 16.1}, "structure": {"cell": {"a": 4.698, "c": 10.83}, "sites": [["Sr", "2a", 0, 0, 0], ["Pd", "2c", 0, 0.5, 0.25], ["Pt", "2d", 0, 0.5, 0.75], ["Sn", "4e", 0, 0, 0.3637]], "relaxed_in": "r²SCAN", "starting_structure": "a calculated one from the Alexandria database"}, "ground_state": {"method": "r²SCAN", "program": "dft", "energy_above_hull_meV_per_atom": 64, "magnetic_order": "none"}, "notes_on_the_results": {"notes": ["The plasma frequency is 5.34 eV in the ab plane and 5.03 along c, with a root mean square of 5.24. On their own k-mesh, these sums have 0.49 states per eV and atom at the Fermi level.", "The resistivity times λ is 12.1 × 10⁻¹⁶ Ω m² in the ab plane and 16.1 along c, with a harmonic mean of 13.2."]}, "run_times": {"this_property": ["r²SCAN single point with band energies, 3 runs (5 atoms, 400 k-points): from 30 s (bands at 66 k-points) to 62 s (bands at 320 k-points) on 4 vCPUs (Intel Xeon), summing to 2.3 min.", "BoltzTraP2, band interpolation and Boltzmann transport, 2 runs (5 atoms, 4 bands): 10 s (66 irreducible k-points) and 12 s (161 irreducible k-points) on 4 vCPUs (AMD EPYC).", "Together these used 11 vCPU-minutes."]}}